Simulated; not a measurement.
{"formula": "TaNbCrRu", "space_group": "F-43m", "property": "plasma frequency and Fermi velocity", "method": {"name": "r²SCAN", "program": "The DFT code and BoltzTraP2 26.3.1", "known_error": "In our tests on 28 metals, its plasma frequencies missed the measured ones by 13% in the median and were mostly too high, most of all in the magnets Fe and FeSn, at 1.7 and 2.6 times the measured."}, "notes": ["BoltzTraP2 interpolated the bands from 680 irreducible k-points. The sums over the Fermi surface are at 300 K, without spin–orbit coupling. The plasma frequency is Drude's, unscreened. All electrons are taken to have one mean free path λ, which isn't calculated. Correlations that make electrons heavier are left out.", "The remaining notes are on the crystal's structure and ground state.", "r²SCAN puts the magnetic metals Cr, Fe and Co too low in energy beside many of their compounds, so one that has been made can seem unstable, most of all where that element is among its competing phases."], "structure": {"cell": {"a": 6.242}, "sites": [["Ta", "4a", 0, 0, 0], ["Nb", "4b", 0.5, 0.5, 0.5], ["Cr", "4c", 0.25, 0.25, 0.25], ["Ru", "4d", 0.75, 0.75, 0.75]], "relaxed_in": "r²SCAN", "starting_structure": "a calculated one from the Alexandria database"}, "values": {"plasma_frequency_eV": 3.95, "rms_fermi_velocity_1e5_m_per_s": 5.33, "resistivity_times_mean_free_path_1e-16_ohm_m2": 18.3}, "ground_state": {"method": "r²SCAN", "program": "dft", "energy_above_hull_meV_per_atom": 59, "magnetic_order": "none"}, "notes_on_the_results": {"notes": ["On their own k-mesh, these sums have 0.32 states per eV and atom at the Fermi level."]}, "run_times": {"this_property": ["r²SCAN single point with band energies, 7 runs (4 atoms, 9×9×9 k-mesh): from 8 s (bands at 56 k-points) to 27 s (bands at 680 k-points) on 4 vCPUs, summing to 2.0 min.", "BoltzTraP2, band interpolation and Boltzmann transport, 4 runs (4 atoms, 4 bands): from 6 s (56 irreducible k-points) to 12 s (680 irreducible k-points) on 4 vCPUs (AMD EPYC), summing to 32 s.", "Together these used 10 vCPU-minutes."]}}